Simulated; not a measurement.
{"formula": "ZrTaCo2", "space_group": "P2_1/m", "property": "magnetocrystalline anisotropy and orbital moments", "method": {"name": "r²SCAN with spin–orbit coupling, in the projected form, by second variation, summed by tetrahedra, without the spins' canting", "program": "dft", "known_error": "On 20 ferromagnetic metals in our tests, given their measured structures and orders, it had the measured easy direction for 16 and the anisotropy constant within a factor of two for 10, but another order can reverse its sign. r²SCAN has no unique form for spins that can tilt. On 60 random magnets with small cells, in the DFT code but with smearing, older PAW data and coarser k-meshes, the spin–orbit part in its multicollinear form, which we trust less, differed from the projected form's by a median of 21%, and had the other sign for 6."}, "notes": ["With so heavy an element, second variation can be a third off a self-consistent result.", "The anisotropy is for 0 K, and includes the dipolar energy. We haven't tested the orbital moments against measurements.", "The remaining notes are on the crystal's structure and ground state.", "r²SCAN puts the magnetic metals Cr, Fe and Co too low in energy beside many of their compounds, so one that has been made can seem unstable, most of all where that element is among its competing phases.", "r²SCAN can give a metal moments that are too large, or that the real one lacks, and can choose the wrong order."], "values": {"anisotropy_constant_MJ_per_m3": 0.065, "anisotropy_energy_meV_per_magnetic_atom": 0.012, "easy_axis": "b", "hard_axis": "[0.06 0 1]", "direction_is_clear_of_the_k_point_error": false, "orbital_moments_μB": {"spins along b": {"Zr": -0.004, "Ta": -0.002, "Co1": 0.046, "Co2": 0.055}, "spins along [1 0 0.17]": {"Zr": -0.013, "Ta": -0.005, "Co1": 0.047, "Co2": 0.038}}}, "structure": {"cell": {"a": 4.988, "b": 4.065, "c": 6.218, "beta": 105.11}, "sites": [["Zr", "2e", 0.2188, 0.25, 0.4347], ["Ta", "2e", 0.2203, 0.25, 0.9392], ["Co", "2e", 0.6696, 0.25, 0.2677], ["Co", "2e", 0.6832, 0.25, 0.8104]], "relaxed_in": "r²SCAN", "starting_structure": "a calculated one from the Alexandria database"}, "ground_state": {"method": "r²SCAN", "program": "dft", "energy_above_hull_meV_per_atom": 85, "magnetic_order": "antiferromagnetic"}, "notes_on_the_results": {"notes": ["In the calculated order, spins are opposed in all of the Co1–Co2 pairs at 2.65 Å and in none at 2.86 Å. An element's sites are numbered as they come in the structure. The real crystal's pattern can be another.", "Spin–orbit coupling is added to the collinear state by second variation. In r²SCAN the spin moments within atomic spheres are Zr ±0.06, Ta ±0.10, Co1 ±0.90, Co2 ±0.90 μB.", "The easiest direction comes out as b. Spins along [1 0 0.17] cost 0.0123 meV per magnetic atom more, and along [0.06 0 1], the hardest, 0.1153. The barrier between the first two is K = 0.065 MJ/m³, to within about 0.096 from the k-points and how they are summed. K is too near its error, so which direction is easier isn't settled.", "In meV per magnetic atom, the energy along [1 0 0.17] less that along b is made of +0.0240 from spin–orbit coupling in second variation with smearing, −0.0080 from removing the smearing and −0.0038 from the dipolar fields between the atoms (without a sample's shape). Half the change in each element's spin–orbit energy is Zr +0.0227, Ta +0.0049, Co +0.0007. That splits what two elements cause together equally between them, and would add up to the first part if second order were exact.", "Orbital moments are means over a site's atoms, projected on orthogonalised (Löwdin) atomic orbitals, in second variation, and positive where parallel to the atom's spin.", "The dipolar part is summed over the spin density of the run without spin–orbit coupling. It leaves out each atom's field on itself, taking an atom to be all the points that lie nearest to it. With touching spheres as the atoms, it would be −0.0037 meV per magnetic atom, in place of −0.0038.", "In its projected form, r²SCAN sees the spin density only along the direction that is being tested, so a tilt of the spins away from that direction has no exchange field. Symmetry lets the spins cant when they lie along some of these directions. The projected form leaves out the energy of that canting, which can exceed the whole anisotropy, and reverse its sign.", "The finest k-mesh has 7,776 points. The directions' energies are summed on it by tetrahedra, which have no smearing but converge more slowly with the k-mesh. The density, the spin and orbital moments and the elements' shares have a Gaussian smearing of 0.1 eV. The PAW data and the cutoff, of 561 eV, are the defaults of the DFT code."]}, "run_times": {"this_property": ["r²SCAN single point (8 atoms, 288 k-points, spin-polarised): 81 s on 8 vCPUs (Intel Xeon).", "NumPy and SciPy, dipolar sum over the spin density: 5 s on 8 vCPUs (Intel Xeon).", "r²SCAN single point with force-theorem magnetic anisotropy, continued from the converged state, 2 runs (8 atoms, 288 k-points, spin-polarised): 10 min (2,304-point k-mesh for the non-self-consistent bands) and 19 min (7,776-point k-mesh for the non-self-consistent bands) on 8 vCPUs (Intel Xeon).", "Together these used 4.2 vCPU-hours."]}}